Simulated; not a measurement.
{"formula": "Hf2ON2", "space_group": "P1", "property": "point defect", "of": {"defect": "Si on N's site", "site": ["N", "1a", 0.9758, 0.2032, 0.9232]}, "method": {"name": "r²SCAN supercell at one k-point, searched from several starting structures in PBEsol, corrected for its size, and set against HSE06's band edges", "program": "VASP 6.6.1, with our DFT code for the band edges and the permittivity, and pydefect 0.10.1 for the correction", "known_error": "Twenty-four acceptors' levels were 0.26 eV from measured ones on average, and mostly too deep; formation energies were 0.5 eV off for Schottky and Frenkel pairs, nearly all in halides, and a like calculation of neutral oxygen vacancies was 0.8 eV off."}, "notes": ["Charges from +3 to −1 were calculated, in a supercell of 80 atoms whose images lie 10.0 Å apart. There, at one mean-value k-point, away from Γ, VASP relaxed 17 defect structures with PBEsol, and then, with r²SCAN, the best at each charge that the defect held. A relaxation stops, often at its first step in the second functional, once it is predicted to gain under 4 meV more in the first or 8 meV in the second, and that gain is counted. One that runs out of steps may have up to 50 meV left. The size correction (after Kumagai and Oba) uses a static permittivity of 23 to 25 by axis. Of three sites it is on the one that is lowest at a charge of −1, by 0.73 and 1.13 eV in PBEsol. Its other charges were started only there, and on another site its levels may differ. Of the 16 sites that N has, only three were calculated.", "N₂ and O₂ are taken as no richer than at 1000 K and 1 bar, and all else is at 0 K.", "No charge more positive than +3 was calculated, though it may reach one, so a level may be missing, and the formation energy too high. Only the nearest neighbours are listed, so longer bonds may be left out. HSE06 often makes so wide a gap too narrow, by a few tenths of an eV or, in the widest, by over 2 eV, so levels may lie further from one edge or both than is given, and one just inside the true gap may be missed. The edges' error also passes into the formation energies of charged states, and of those with a shallow or localised carrier.", "The remaining notes are on the crystal's structure and ground state.", "The gap in r²SCAN is typically 20 to 30% too narrow, by our tests."], "caution": "Some of these results are doubtful; see the notes after them.", "values": {"host_band_gap_eV": 3.17, "stable_charges": [3, 1, -1], "further_charges_may_be_stable": true, "transition_levels": [{"charges": "+3/+1", "above_valence_band_eV": 1.85, "below_conduction_band_eV": 1.32}, {"charges": "+1/-1", "above_valence_band_eV": 2.26, "below_conduction_band_eV": 0.9}], "formation_energy_with_fermi_level_at_valence_band_top_eV": {"+3": 0.34, "+2": 2.49, "+1": 4.04, "0": 6.4, "-1": 8.57}, "formation_energy_with_fermi_level_in_mid_gap_eV": null, "growth_for_these_energies": {"favours_the_defect": "most", "chemical_potentials_from_elements_at_0_K_eV": {"Si": -0.99, "N": -1.5}, "in_equilibrium_with": ["solid Hf₃O₃N₂ from our own calculations", "solid Hf₇N₈ from OQMD", "solid Si₃N₄ from the Materials Project"]}, "capture_of_a_carrier": {"charge_before": -1, "captures": "hole", "zero_phonon_line_eV": 2.17, "relaxation_energy_eV": 0.74, "mean_phonon_energy_meV": 54, "huang_rhys_factor": 13.7, "classical_barrier_to_nonradiative_capture_eV": 0.69, "emission_peak_if_radiative_eV": 1.43, "emission_width_at_300_K_eV": 0.53}}, "structure": {"cell": {"a": 8.689, "b": 8.705, "c": 8.704, "alpha": 109.6, "beta": 109.45, "gamma": 109.24}, "sites": [["Hf", "1a", 0, 0, 0], ["Hf", "1a", 0.0036, 0.509, 0.5024], ["Hf", "1a", 0.0485, 0.2622, 0.7332], ["Hf", "1a", 0.2193, 0.4714, 0.1884], ["Hf", "1a", 0.2426, 0.21, 0.4716], ["Hf", "1a", 0.2614, 0.7278, 0.9696], ["Hf", "1a", 0.2842, 0.9717, 0.7633], ["Hf", "1a", 0.4716, 0.1842, 0.2251], ["Hf", "1a", 0.4976, 0.427, 0.9391], ["Hf", "1a", 0.5028, 0.9376, 0.4332], ["Hf", "1a", 0.5329, 0.755, 0.7152], ["Hf", "1a", 0.7135, 0.4679, 0.6879], ["Hf", "1a", 0.7543, 0.712, 0.4826], ["Hf", "1a", 0.7638, 0.2411, 0.983], ["Hf", "1a", 0.7929, 0.9817, 0.2628], ["Hf", "1a", 0.966, 0.6921, 0.2267], ["O", "1a", 0.2181, 0.737, 0.2147], ["O", "1a", 0.2675, 0.2728, 0.2509], ["O", "1a", 0.4764, 0.4942, 0.7071], ["O", "1a", 0.5198, 0.995, 0.7045], ["O", "1a", 0.7063, 0.6915, 0.2039], ["O", "1a", 0.7351, 0.9845, 0.0087], ["O", "1a", 0.7841, 0.9939, 0.5165], ["O", "1a", 0.9798, 0.4867, 0.7519], ["N", "1a", 0.0088, 0.2545, 0.4631], ["N", "1a", 0.023, 0.7732, 0.5079], ["N", "1a", 0.0232, 0.9498, 0.2317], ["N", "1a", 0.2067, 0.9504, 0.9643], ["N", "1a", 0.2442, 0.1803, 0.7019], ["N", "1a", 0.2885, 0.71, 0.7361], ["N", "1a", 0.2988, 0.4987, 0.9874], ["N", "1a", 0.4777, 0.6789, 0.4401], ["N", "1a", 0.4879, 0.1847, 0.4888], ["N", "1a", 0.5248, 0.9567, 0.2013], ["N", "1a", 0.5279, 0.2348, 0.0209], ["N", "1a", 0.7202, 0.4496, 0.4306], ["N", "1a", 0.7634, 0.4649, 0.9413], ["N", "1a", 0.7921, 0.7531, 0.7483], ["N", "1a", 0.9758, 0.2032, 0.9232], ["N", "1a", 0.9959, 0.4529, 0.2464]], "relaxed_in": "r²SCAN", "starting_structure": "a calculated one from the Materials Project"}, "ground_state": {"method": "r²SCAN", "program": "our DFT code", "energy_above_hull_meV_per_atom": 0, "magnetic_order": "none"}, "notes_on_the_results": {"notes": ["Aligned by the mean electrostatic potential, HSE06's valence-band top lies 0.46 eV below r²SCAN's, and its conduction-band bottom 0.25 eV above r²SCAN's, whose gap is 2.45 eV with the supercell's settings. These values leave out spin–orbit coupling, which hardly changes the ground state's gap. Unless it is said below, a deep level stays put while those edges move, so its depth changes by that edge's shift.", "The level (+3/+1) takes more than one electron at once (negative U), and there the charge +2 lies 0.30 eV higher. The level (+1/−1) takes more than one electron at once, but there the charge 0 lies 0.10 eV higher, so near that a negative U isn't shown.", "At a charge of −1, it has 3 Hf at 2.39 to 2.46 Å and 1 O at 2.49 Å, where N had 4 Hf at 2.11 to 2.27 Å (of which 1 Hf is now 2.94 Å away), and lies 0.7 Å off the site. At a charge of +1, it has 1 O at 1.82 Å, where N had 4 Hf at 2.11 to 2.27 Å (of which 4 Hf are now 2.42 to 3.43 Å away), and lies 1.1 Å off the site. At a charge of +3, it has 1 O at 1.76 Å and 1 N at 1.80 Å, where N had 4 Hf at 2.11 to 2.27 Å (of which 4 Hf are now 2.61 to 3.86 Å away), and lies 1.5 Å off the site.", "At a charge of −1 the defect can capture a hole from the valence-band top, which frees 2.17 eV. The atoms then move, by 3.7 amu^½ Å in mass-weighted distance, and give 0.74 eV to phonons, so the emission peaks at 1.43 eV. Of that relaxation, 0.20 eV is the correction for the cell's size, mostly for the ions' polarisation beyond it. The motion and its forces are only those within the cell. By the forces that set off that motion, the phonons' mean energy is 54 meV, and so the Huang–Rhys factor is 14. That makes the band 0.47 eV wide at half its height in the cold, and 0.53 eV at 300 K. The two states' parabolas cross 0.69 eV up, which is the classical barrier to capture without light. Any error in HSE06's gap passes into these energies. This capture is at the level (0/−1), 2.17 eV above the valence-band top and 1.00 eV below the conduction-band bottom. That isn't among the levels above, since the state at a charge of 0 misses being stable by 0.10 eV where it comes nearest. In that state, with one unpaired electron and 61% of the atoms' spin on one O, one Si and three Hf, it has 1 O at 2.04 Å and 1 Hf at 2.39 Å, where N had 4 Hf at 2.11 to 2.27 Å (of which 3 Hf are now 2.53 to 3.27 Å away), and lies 1.0 Å off the site. Stiff modes rule the phonons' mean energy, so the Huang–Rhys factor is a lower bound. The hole is taken from its band's edge, though by this method it first traps itself in this crystal, by perhaps 0.23 eV, which would lower the zero-phonon line by as much. In our tests in GaN, this method's emission peaks were 0.15 to 0.9 eV too low.", "These numbers aren't settled, and are only for information. In mid-gap the formation energy came out at 5.09 eV.", "Another form of this crystal is 2 meV per atom lower, so this one may be unstable to a distortion that this supercell can't hold."]}, "run_times": {"this_property": ["Our DFT code, r²SCAN single point (40 atoms, 3×3×3 k-mesh): 23 s on 16 vCPUs (AMD EPYC).", "Our DFT code, HSE06 single point with band energies (40 atoms, 3×3×3 k-mesh, bands at 1 k-point): 13 min on 32 vCPUs (Intel Xeon).", "Our DFT code, r²SCAN single point with band energies (40 atoms, 48 k-points, bands at 4 k-points): 51 s on 16 vCPUs (AMD EPYC).", "Our DFT code, r²SCAN DFPT Γ-point phonons, permittivity and Born charges with their ground state (40 atoms, 3×3×3 k-mesh, further k-points of its own for the field's response): 11 min on 16 vCPUs (AMD EPYC).", "pydefect, finite-size charge corrections, 19 runs: 2 to 3 s each on 4 vCPUs, summing to 47 s.", "Its runs, timed or not, include those on the perfect crystal, and any on an element, but not those behind its hull of competing phases."]}}